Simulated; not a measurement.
{"formula": "Cu2NiO2", "space_group": "C2/c", "property": "electric field gradients and quadrupole couplings", "method": {"name": "r²SCAN", "program": "our DFT code", "known_error": "In our tests on 74 crystals, none a known magnet or with a U, 83 quadrupole couplings lay typically 10% from the measured ones, but small ones can be far off, and in four salts with nearly degenerate d orbitals Fe's Mössbauer splittings were mostly 1.6 to 3 times too large."}, "notes": ["The gradients are for atoms at rest. Vzz is the tensor's principal value of largest size. A coupling is the size of eQVzz/h, for the isotope's tabulated quadrupole moment Q (Stone, IAEA, INDC(NDS)-0833, 2021). A site's number counts its element's sites in the structure's order.", "The gradient at Ni is less sure than the known error says. In our repeats of gradients over 0.3 × 10²¹ V/m² that passed our other checks, our DFT code's and VASP's sizes differed by over a quarter at 17 of 48 sites of Ni and 12 of 44 of Ir, against 4% of all others.", "The gradients are those of the magnetic state, whose order, uneven filling of the orbitals or slight distortion can give a site a gradient or an asymmetry that the structure's symmetry forbids. Where it makes a site's atoms differ, the largest is given. An NQR line leaves out the hyperfine field of that order, which would split it.", "The remaining notes are on the crystal's structure and ground state.", "r²SCAN binds monovalent Cu in oxides too weakly against divalent Cu and the metal, by about 0.1 eV for each Cu atom in our test against measurement. So it makes Cu₂O unstable against CuO and Cu, though the real one is stable.", "r²SCAN can choose the wrong magnetic order, or give one to a crystal that really has none."], "caution": "The crystal's structure or ground state is in some doubt; see the notes after the results.", "values": {"sites": {"Cu1": {"Vzz_1e21_V_per_m2": -7.39, "asymmetry": 0.45, "Vzz_axis": "towards a neighbouring O", "isotope": "63Cu", "quadrupole_coupling_size_MHz": 39.3, "highest_NQR_line_MHz": 20.3}, "Cu2": {"Vzz_1e21_V_per_m2": -8.35, "asymmetry": 0.31, "Vzz_axis": "towards a neighbouring O", "isotope": "63Cu", "quadrupole_coupling_size_MHz": 44.4, "highest_NQR_line_MHz": 22.6}, "Ni": {"Vzz_1e21_V_per_m2": -9.44, "asymmetry": 0.02, "isotope": "61Ni", "quadrupole_coupling_size_MHz": 37.0, "highest_NQR_line_MHz": 18.5}, "O": {"Vzz_1e21_V_per_m2": 1.75, "asymmetry": 0.48, "isotope": "17O", "quadrupole_coupling_size_MHz": 1.08, "highest_NQR_line_MHz": 0.312}}}, "structure": {"cell": {"a": 7.476, "b": 8.284, "c": 5.257, "beta": 130.43}, "sites": [["Cu", "4a", 0, 0, 0], ["Cu", "4c", 0.25, 0.25, 0], ["Ni", "4e", 0, 0.4277, 0.25], ["O", "8f", 0.1977, 0.4192, 0.7321]], "relaxed_in": "r²SCAN", "starting_structure": "a calculated one from the Alexandria database"}, "ground_state": {"method": "r²SCAN", "program": "our DFT code", "energy_above_hull_meV_per_atom": 157, "magnetic_order": "antiferromagnetic"}, "notes_on_the_results": {"notes": ["By Löwdin's projections, Cu1's d orbitals hold 9.64 electrons, and dxy + dx²−y² − (dxz + dyz)/2 − dz² is +0.30, with z along the axis of Vzz; Cu2's d orbitals hold 9.64 electrons, and dxy + dx²−y² − (dxz + dyz)/2 − dz² is +0.29, with z along the axis of Vzz. These counts move charge from anions to cations, so they compare only between sites with like neighbours, and to about 0.03 electron. A positive imbalance makes Vzz more positive, but uneven p orbitals, which aren't counted, often outweigh it.", "The remaining notes are on the crystal's structure and ground state.", "Another structure of this formula, one built by analogy with a form of Ag₂NiO₂, in space group R-3m, lies 14 meV per atom below the crystal.", "Without a U, the gap in r²SCAN of a compound with moments on an open d shell can be several times too narrow."]}, "run_times": {"this_property": ["Our DFT code, r²SCAN single point with electric field gradients (20 atoms, 150 k-points, spin-polarised): 47 s on 16 vCPUs (AMD EPYC).", "Our DFT code, r²SCAN single point (20 atoms, 150 k-points, spin-polarised): 57 s on 16 vCPUs (AMD EPYC).", "Together these used 28 vCPU-minutes."]}}